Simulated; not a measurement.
{"series": "Ru(acac)3* + O* → Ru(CH3C(O)CHC(CH2)O)(acac)2* + OH* (acac is acetylacetonate, C5H7O2) on Ru(0001)", "what_changes": "the layer that covers the face", "about": "These values are gathered from the members' own records, and the series may have further members that aren't given here. A pair of members is compared in the methods that have both. The methods disagree on it if two put it in opposite orders, each by more than any stated margin, and it's otherwise too close to tell if one is within that margin. Signs are counted likewise. A percentage is null where the mean size is within the margin. Agreement between methods doesn't show that they're right.", "quantities": [{"quantity": "the top above the reactants, in eV", "methods_and_checks": ["Plane-wave PAW DFT. rev-vdW-DF2 made the structures and vibrations, from starts that learned potentials proposed, and r²SCAN+rVV10, optB88-vdW and RPBE are single points on those structures. optB88-vdW is close kin to rev-vdW-DF2, so their agreement shows little. RPBE has no dispersion, so it binds large fragments too weakly, to the slab and to each other. A star marks what is adsorbed. Energies are electronic, with no zero-point energy unless they say so. PET-MAD ran with D3 dispersion. A covered cell keeps its whole layer, and no barrier to getting through that is counted. Against 15 barriers of small molecules on Ru, Rh, Ir and NiAl, derived from measurements (three are those of functionals that match molecular beams, one of them RPBE), the mean absolute error was 0.41 eV (46% of the mean size) in rev-vdW-DF2, 0.50 (55%) in r²SCAN+rVV10, 0.35 (39%) in optB88-vdW and 0.16 (18%) in RPBE. On average rev-vdW-DF2 put the 7 from the gas 0.56 eV (77%) too low, the 5 splittings on the surface 0.29 eV (31%) too low and the 3 recombinations 0.28 eV (22%) too high. In rev-vdW-DF2, 29 differences between them of over 0.2 eV (0.87 on average) were 58% off, and 86% had the right sign. So rev-vdW-DF2 missed our pass mark (0.2 eV and 25%, with differences under 50% off and 85% right in sign). RPBE met it. Trends between faces are barely tested. No measured case had a halogen, a precursor or a large ligand, or was on Mo or a silicide. That check is of clean faces. Among spectators only two values were checked, water's binding among O on Ru and CO's barrier to burning among O on Rh (with 0.44 of a layer, against the measured 0.5), and the mean absolute error was 0.18 eV (20% of the mean size) in rev-vdW-DF2, 0.33 (37%) in r²SCAN+rVV10, 0.18 (21%) in optB88-vdW and 0.27 (30%) in RPBE. These are too few for a pass."], "members": [{"member": "none", "rev-vdW-DF2": 1.26, "r²SCAN+rVV10": 1.28, "optB88-vdW": 1.26, "RPBE": 1.16}, {"member": "O*, 8 in the cell, or 5.0 a nm²", "rev-vdW-DF2": 0.95, "r²SCAN+rVV10": 1.23, "optB88-vdW": 0.96, "RPBE": 1.12}], "agreement": {"margin": 0.05, "all methods but RPBE": {"on_each_member's_sign": {"agree": 2, "disagree": 0}, "on_each_pair's_order": {"agree": 0, "disagree": 0, "too_close_to_tell": 1}}, "all methods": {"on_each_member's_sign": {"agree": 2, "disagree": 0}, "on_each_pair's_order": {"agree": 0, "disagree": 0, "too_close_to_tell": 1}}, "r²SCAN+rVV10 against rev-vdW-DF2": {"on_each_member's_sign": {"agree": 2, "disagree": 0}, "on_each_pair's_order": {"agree": 0, "disagree": 0, "too_close_to_tell": 1}, "mean_difference": 0.15, "mean_absolute_difference_as_percent_of_the_mean_size": 13.6, "mean_absolute_difference_in_changes_between_members_as_percent_of_their_mean_size": 83.9}, "optB88-vdW against rev-vdW-DF2": {"on_each_member's_sign": {"agree": 2, "disagree": 0}, "on_each_pair's_order": {"agree": 1, "disagree": 0}, "mean_difference": 0.005, "mean_absolute_difference_as_percent_of_the_mean_size": 0.5, "mean_absolute_difference_in_changes_between_members_as_percent_of_their_mean_size": 3.2}, "RPBE against rev-vdW-DF2": {"on_each_member's_sign": {"agree": 2, "disagree": 0}, "on_each_pair's_order": {"agree": 0, "disagree": 0, "too_close_to_tell": 1}, "mean_difference": 0.035, "mean_absolute_difference_as_percent_of_the_mean_size": 12.2, "mean_absolute_difference_in_changes_between_members_as_percent_of_their_mean_size": 87.1}}}]}